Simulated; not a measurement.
{"formula": "Ba7Ca2Mn3V2O20", "space_group": "R-3m", "property": "band gap", "method": {"name": "HSE06, without phonons or spin–orbit coupling", "program": "dft", "known_error": "In our tests on 44 magnetic insulators of 3d metals, HSE06 missed the measured gap, mostly an edge of absorption, by 0.7 eV on average, and was usually too wide."}, "notes": ["Whether the gap is direct is judged in the zone of the magnetic cell, which is twice as large as the crystal's primitive cell and folds its bands.", "Excitations within a partly filled d shell can absorb light far below this gap.", "The remaining notes are on the crystal's structure and ground state.", "r²SCAN+U can choose the wrong magnetic order, or give one to a crystal that really has none."], "structure": {"cell": {"a": 5.839, "c": 51.516}, "sites": [["Ba", "3a", 0, 0, 0], ["Ba", "6c", 0, 0, 0.1456], ["Ba", "6c", 0, 0, 0.2264], ["Ba", "6c", 0, 0, 0.3885], ["Ca", "6c", 0, 0, 0.0746], ["Mn", "3b", 0, 0, 0.5], ["Mn", "6c", 0, 0, 0.451], ["V", "6c", 0, 0, 0.3029], ["O", "6c", 0, 0, 0.3355], ["O", "18h", 0.1462, 0.8538, 0.4768], ["O", "18h", 0.1527, 0.8473, 0.5689], ["O", "18h", 0.1594, 0.8406, 0.7088]], "relaxed_in": "r²SCAN+U (U = 1.7 eV on Mn and 1 eV on V)", "starting_structure": "a calculated one from the Materials Project"}, "values": {"band_gap_eV": 3.59, "gap_type": "direct", "least_direct_gap_eV": 3.59, "sizes_of_the_largest_moments_within_atomic_spheres_μB": {"Mn": 2.59}}, "ground_state": {"method": "r²SCAN+U", "program": "dft", "energy_above_hull_meV_per_atom": 0, "band_gap_eV": 2.44, "magnetic_order": "antiferromagnetic"}, "run_times": {"this_property": ["HSE06 single point with band energies (68 atoms, 6 k-points, bands at 2 k-points, spin-polarised): 82 s on 32 vCPUs (AMD EPYC)."]}}